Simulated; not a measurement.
{"formula": "C14H15NO3", "space_group": "P2_1", "property": "refractive index and optical absorption", "method": {"name": "r²SCAN+rVV10 by independent particles, moved to HSE06's gap, without excitons, local fields, phonons or spin–orbit coupling", "program": "dft", "known_error": "In our tests on three crystals of molecules or rare-gas atoms the refractive index was 6 to 9% too high, partly because their relaxed cells are denser than the measured ones."}, "notes": ["Local fields, which are strong in a molecule or a molecular ion, would lower the index most along its bonds, and can halve the birefringence, though they hardly changed a carbonate's.", "The onsets rest on HSE06's gap, which is too narrow in such crystals, and leave out excitons, which lower a real edge and so take back much of that error, or reverse it. In our two tests, that gap lay 0.3 and 0.4 eV above the measured edge of absorption.", "Coordinates of k are in the reciprocal axes of the conventional cell.", "The remaining notes are on the crystal's structure and ground state.", "In a crystal of molecules, the gap in r²SCAN+rVV10 was typically 35 to 45% narrower than by G₀W₀ in our tests."], "values": {"refractive_index_at_long_wavelengths": 1.69, "electronic_permittivity": 2.84, "refractive_index_at_589_nm": 1.72, "refractive_index_at_589_nm_by_polarisation": {"along b": 1.67, "at 25° from a": 1.7, "at 18° from c": 1.78}, "birefringence_at_long_wavelengths": 0.095, "birefringence_at_589_nm": 0.106, "abbe_number": 31, "onset_of_direct_absorption_at_1_per_μm_eV": 5.07, "onset_above_band_gap_eV": 0.04, "onset_of_direct_absorption_at_10_per_μm_eV": 5.1, "direct_absorption_at_589_nm_per_μm": 0, "efficiency_of_an_ideal_solar_cell_0.5_μm_thick_by_direct_absorption_percent": 0.0}, "structure": {"cell": {"a": 7.696, "b": 5.723, "c": 13.669, "beta": 97.54}, "sites": [["C", "2a", 0.019, 0, 0.2695], ["C", "2a", 0.1761, 0.1294, 0.9615], ["C", "2a", 0.1847, 0.0674, 0.5783], ["C", "2a", 0.1937, 0.9035, 0.3156], ["C", "2a", 0.2124, 0.9777, 0.8873], ["C", "2a", 0.2277, 0.0733, 0.06], ["C", "2a", 0.2488, 0.9912, 0.4192], ["C", "2a", 0.256, 0.5883, 0.2225], ["C", "2a", 0.2998, 0.7685, 0.9123], ["C", "2a", 0.3159, 0.8656, 0.0857], ["C", "2a", 0.3512, 0.7132, 0.011], ["C", "2a", 0.3693, 0.7954, 0.192], ["C", "2a", 0.4122, 0.0816, 0.4281], ["C", "2a", 0.4784, 0.0507, 0.3337], ["H", "2a", 0.0118, 0.4385, 0.8062], ["H", "2a", 0.0241, 0.1907, 0.2683], ["H", "2a", 0.0852, 0.449, 0.6884], ["H", "2a", 0.0699, 1.052, 0.6164], ["H", "2a", 0.1084, 0.2934, 0.944], ["H", "2a", 0.1736, 1.0216, 0.8103], ["H", "2a", 0.1434, 0.5594, 0.166], ["H", "2a", 0.2208, 0.2506, 0.5718], ["H", "2a", 0.1994, 0.1922, 0.1173], ["H", "2a", 0.2932, 0.9654, 0.6162], ["H", "2a", 0.3294, 0.651, 0.8544], ["H", "2a", 0.3305, 0.4266, 0.2347], ["H", "2a", 0.4207, 0.551, 0.0298], ["H", "2a", 0.4893, 0.1555, 0.4923], ["H", "2a", 0.5086, 0.7497, 0.2024], ["O", "2a", 0.1333, 0.9713, 0.4814], ["O", "2a", 0.1986, 0.6533, 0.314], ["O", "2a", 0.3728, 0.5831, 0.6859], ["N", "2a", 0.3402, 0.973, 0.2645]], "relaxed_in": "r²SCAN+rVV10", "starting_structure": "a measured one from the Crystallography Open Database"}, "ground_state": {"method": "r²SCAN+rVV10", "program": "dft", "energy_above_hull_meV_per_atom": 213, "magnetic_order": "none"}, "notes_on_the_results": {"notes": ["Every transition is moved up by 0.99 eV, which makes the least direct gap 5.07 eV, as in HSE06. The band gap in HSE06 is 5.03 eV, and without phonons nothing is absorbed between the two.", "The transition across r²SCAN+rVV10's least direct gap, at the zone-boundary point k = (0, 0, 0.5), is weak: its Kane energy 2|p|²/m is 0.77 eV, as a mean over polarisations. The first transition at that point whose mean Kane energy is 1 eV or more lies 0.62 eV higher. But absorption is strong just above that gap, so the transition across the least direct gap doesn't describe the edge.", "Some polarisation reaches 1 per μm at 5.07 eV, and at 5.45 eV all of them do, a spread of 0.38 eV. The first polarisation lies at 35° from a and the last at 48° from a, 83° apart.", "Up to 12 eV, the mean ε₂, smoothed by 0.1 eV, has peaks of 5.7 at 6.3 eV and 0.98 at 8.0 eV.", "The remaining notes are on the crystal's structure and ground state.", "Its volume ends 5% smaller than in the measured structure from which it began. The calculation leaves out thermal and zero-point expansion."]}, "run_times": {"this_property": ["HSE06 single point with band energies (66 atoms, 12 k-points, bands at 6 k-points): 27 s on 16 vCPUs (AMD EPYC).", "r²SCAN+rVV10 single point with independent-particle optics (66 atoms, 32 k-points, 16-point k-mesh for the optics, 245 bands, k·p interpolation between the k-points): 81 s on 16 vCPUs (Intel Xeon).", "r²SCAN+rVV10 single point with independent-particle optics (66 atoms, 32 k-points, 1 k-point for the optics, 97 empty bands): 29 s on 16 vCPUs (AMD EPYC).", "Together these used 37 vCPU-minutes."]}}